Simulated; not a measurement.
{"formula": "Tl2CuPSe4", "space_group": "I-4", "property": "effective masses", "method": {"name": "r²SCAN+rVV10 without spin–orbit coupling or phonons, as the bare bands' conductivity masses, averaged over each edge's carriers at 300 K", "program": "The DFT code and BoltzTraP2 26.3.1", "known_error": "In our tests against HSE06 with spin–orbit coupling, r²SCAN's mean masses were 8% off for the electrons of 12 semiconductors and 13% off for the holes of nine, which were mostly too light."}, "notes": ["A carrier's mass is the harmonic mean over directions.", "The distance to the next band is the least at one k-point, among the states within 0.1 eV of the edge.", "Spin–orbit coupling on its heavy atoms can change the masses markedly.", "Coordinates of k are in the reciprocal axes of the conventional cell.", "The remaining notes are on the crystal's structure and ground state.", "r²SCAN+rVV10 puts Cu's and Ag's filled d levels too high, so such a compound's gap is typically 0.6 to 1.1 eV too narrow, and can close."], "caution": "Some of these results are doubtful; see the notes after them.", "values": {"electron_mass_mₑ": 0.47, "electron_masses_by_direction_mₑ": {"in the ab plane": 0.48, "along c": 0.46}, "electron_density_of_states_mass_mₑ": 0.7, "effective_density_of_conduction_states_at_300_K_per_cm3": 1.5e+19, "conduction_bottom_at": "zone-boundary point k = (0.5, 0.5, 0.5)", "distance_to_the_next_conduction_band_eV": 1.16, "hole_mass_mₑ": 0.68, "hole_masses_by_direction_mₑ": {"in the ab plane": 0.48, "along c": 4.7}, "hole_density_of_states_mass_mₑ": 1.2, "effective_density_of_valence_states_at_300_K_per_cm3": 3.5e+19, "valence_top_at": "near k = (0, 0, 0.92)", "distance_to_the_next_valence_band_eV": 0.68}, "structure": {"cell": {"a": 7.304, "c": 7.807}, "sites": [["Tl", "2a", 0, 0, 0], ["Tl", "2c", 0, 0.5, 0.25], ["Cu", "2b", 0, 0, 0.5], ["P", "2d", 0, 0.5, 0.75], ["Se", "8g", 0.1398, 0.2752, 0.6027]], "relaxed_in": "r²SCAN+rVV10", "starting_structure": "a calculated one from the Alexandria database"}, "ground_state": {"method": "r²SCAN+rVV10", "program": "dft", "energy_above_hull_meV_per_atom": 42, "magnetic_order": "none"}, "notes_on_the_results": {"notes": ["HSE06 puts the valence top near k = (0, 0, 0.67), so the holes' masses may differ from these."]}, "run_times": {"this_property": ["r²SCAN+rVV10 single point with band energies, 2 runs (8 atoms, 4×4×4 k-mesh): 16 s (bands at 1 k-point) and 20 s (bands at 42 k-points) on 4 vCPUs (Intel Xeon).", "r²SCAN+rVV10 single point with band energies, 5 runs (8 atoms, 4×4×4 k-mesh): from 18 s (bands at 109 k-points) to 28 s (bands at 241 k-points) on 16 vCPUs (Intel Xeon), summing to 1.9 min.", "BoltzTraP2, band interpolation and Boltzmann transport (8 atoms, 2 bands, 623 irreducible k-points): 17 s on 4 vCPUs (AMD EPYC).", "Together these used 34 vCPU-minutes."]}}